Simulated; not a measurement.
{"formula": "Sr2AgIn6", "space_group": "C2/m", "property": "Bader charges", "method": {"name": "r²SCAN, with Bader's analysis of the density", "program": "our DFT code", "known_error": "In our tests on over 100 crystals, our DFT code's and VASP's mean charges of an element differed by 0.01 e in the median, and by about 0.3 e at most, in perchlorates, where our DFT code's match a calculation with all the electrons."}, "notes": ["A Bader charge is not an oxidation state: in a salt it's usually smaller, and in an alloy it also counts how the atoms share the space.", "Our own script averages the atoms' charges, and gives any maximum of the density on a bond between two like atoms of a non-metal or metalloid to those atoms.", "Electrons between the atoms, as in an electride, count as an atom's unless the density has a maximum there."], "caution": "The crystal's structure or ground state is in some doubt; see the notes after the results.", "structure": {"cell": {"a": 11.487, "b": 6.594, "c": 6.812, "beta": 106.58}, "sites": [["Sr", "4i", 0.3527, 0, 0.1498], ["Ag", "2a", 0, 0, 0], ["In", "4i", 0.1185, 0, 0.6858], ["In", "8j", 0.1331, 0.2694, 0.3265]], "relaxed_in": "r²SCAN", "starting_structure": "a calculated one from the Alexandria database"}, "values": {"mean_charges_e": {"Sr": 1.34, "Ag": -0.56, "In": -0.35}, "mean_basin_volumes_Å3": {"Sr": 21.4, "Ag": 25.3, "In": 29.9}}, "ground_state": {"method": "r²SCAN", "program": "our DFT code", "energy_above_hull_meV_per_atom": 65, "magnetic_order": "none"}, "notes_on_the_results": {"notes": ["The remaining notes are on the crystal's structure and ground state.", "Another structure of this formula, one from Alexandria in space group P-3m1, lies 21 meV per atom below the crystal."]}, "run_times": {"this_property": ["Our DFT code, r²SCAN single point with Bader charges (9 atoms, 384 k-points): 15 s on 16 vCPUs (Intel Xeon)."]}}